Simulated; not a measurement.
{"formula": "BaSm2PtO5", "space_group": "P4/mbm", "property": "band gap under pressure", "method": {"name": "r²SCAN, from cells of slightly less and more volume with the shape and atoms relaxed, at 0 K", "program": "our DFT code", "known_error": "In our tests of r²SCAN on nine mostly stiff crystals without moments, the gap's dE/d ln V was on average 1.0 eV from the measured one and its dE/dP 7 meV per GPa, though a soft crystal's error per GPa can be many times that; none of those tests used our PAW files with 4f in the core."}, "notes": ["With 4f held in the core, the band edges are those of the other electrons, and the real crystal may have a 4f level between them.", "The slopes leave out spin–orbit coupling, which can change them.", "The remaining notes are on the crystal's structure and ground state.", "Sm is calculated as trivalent, with its 4f electrons held in the core, so their moment and levels are left out. Its PAW file is pslibrary's, regenerated with an added f projector that was set by agreement with VASP.", "Sm's empty 4f level may really lie below the conduction band, and narrow the gap.", "The gap in r²SCAN is usually too narrow, unless a real 4f level lies inside it.", "With spin–orbit coupling a gap in r²SCAN is usually too narrow, so it needn't be nearer the real one than the gap without.", "The ground state's values with spin–orbit coupling are our DFT code's without it, plus the changes that VASP finds in r²SCAN, since our DFT code can't add it with our PAW files that hold 4f electrons in the core."], "caution": "Some of these results are doubtful; see the notes after them.", "structure": {"cell": {"a": 6.683, "c": 5.915}, "sites": [["Ba", "2a", 0, 0, 0], ["Sm", "4h", 0.1734, 0.6734, 0.5], ["Pt", "2d", 0, 0.5, 0], ["O", "2b", 0, 0, 0.5], ["O", "8k", 0.3603, 0.8603, 0.256]], "relaxed_in": "r²SCAN", "starting_structure": "a measured one from the Crystallography Open Database"}, "values": {"gap_slope_with_pressure_meV_per_GPa": 5.7, "gap_slope_with_log_volume_eV": -0.81, "least_direct_gap_slope_with_log_volume_eV": -1.41, "hydrostatic_bulk_modulus_GPa": 143}, "ground_state": {"method": "r²SCAN", "program": "our DFT code", "energy_above_hull_meV_per_atom": 0, "band_gap_eV": 2.94, "band_gap_with_spin_orbit_eV": 2.8, "magnetic_order_without_4f_moments": "none"}, "notes_on_the_results": {"notes": ["With 2% less and more volume (steps of 0.02 in ln V), and the shape and atoms relaxed, the pressure changes by +2.98 and −2.74 GPa, which is a bulk modulus of 143 GPa. Each 1% of volume changes a by 0.36% and c by 0.28%.", "The r²SCAN gap changes by +16 meV when squeezed and by −16 meV when stretched, so dE/d ln V is −0.81 eV and dE/dP is 5.7 meV per GPa.", "The least direct gap changes by +28 meV when squeezed and by −28 meV when stretched, so its dE/d ln V is −1.41 eV and its dE/dP is 9.9 meV per GPa.", "A slope of under 1 eV in the volume is within the method's error, so even its sign is unsure.", "The remaining notes are on the crystal's structure and ground state.", "The ground state's band edges weren't searched for again with spin–orbit coupling, so its gap with that may be too wide."]}, "run_times": {"this_property": ["Our DFT code, r²SCAN relaxation in a fixed cell, 5 runs (18 atoms, 144 k-points): from 12 s (2 steps) to 19 s (5 steps) on 16 vCPUs (AMD EPYC), summing to 74 s.", "Our DFT code, r²SCAN single point with band energies, 3 runs (18 atoms, 36 k-points, bands at 31 k-points): 16 s each on 4 vCPUs (AMD EPYC), summing to 48 s.", "Together these used 23 vCPU-minutes."]}}